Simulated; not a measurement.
{"series": "Decomposition of WO2(L)2 in the gas", "what_changes": "the ligand L", "about": "These values are gathered from the members' own records, and the series may have further members that aren't given here. A pair of members is compared in the methods that have both. The methods disagree on it if two put it in opposite orders, each by more than any stated margin, and it's otherwise too close to tell if one is within that margin. Signs are counted likewise. A percentage is null where the mean size is within the margin. Agreement between methods doesn't show that they're right.", "quantities": [{"quantity": "log10 of the forward rate per second of the first step of decomposition, or of a ceiling on it, at 300 °C", "methods_and_checks": ["Single points in Gaussian bases in the DFT code, on PBE0-D3(BJ) structures, for the single steps that a search with the learned potential OrbMol-v2 found likeliest. Saddles have transition-state theory's rates, and bonds that break without one a ceiling, from rejoining at every collision. The rates are for 10 Pa of the vapour in 100 Pa of N2, and are forward ones alone, so less is lost where the products rejoin. Surfaces, chains and routes of several steps aren't counted, and can be far faster. Against 5 measured rates of silanes' and aluminium alkyls' eliminations at high pressure, the rates were off by a mean factor of 18.1 in ωB97M-V, 19.8 in PBE0-D3(BJ) and 86.0 in r²SCAN-D4. As free-energy barriers, in ωB97M-V, 8 differences between them of over 0.2 eV (0.68 on average) were 29% off, and 100% had the right sign. So ωB97M-V missed our pass mark (tenfold, with differences under 50% off and 85% right in sign). No transition metal's rate was checked, nor the slowing at low pressure."], "members": [{"member": "WO2Br2", "note": "In ωB97M-V at 300 °C the fastest is WO2Br2 → WO2Br + Br, which has only a ceiling. It's for single molecules, with no oligomer counted. Its own record has doubts.", "ωB97M-V": -17.2, "PBE0-D3(BJ)": -18.7, "r²SCAN-D4": -19.6, "ωB97M(2)": -19.1, "CCSD(T)": -18.5}, {"member": "WO2Cl2", "note": "In ωB97M-V at 300 °C the fastest is WO2Cl2 → WO2Cl + Cl, which has only a ceiling. Each channel is weighted by the share of the formula units that are in its reactant. Its own record has doubts.", "ωB97M-V": -23.5, "PBE0-D3(BJ)": -24.1, "r²SCAN-D4": -25.0, "ωB97M(2)": -24.3, "CCSD(T)": -23.5}, {"member": "WO2F2", "note": "In ωB97M-V at 300 °C the fastest is WO2F2 → WO2F + F, which has only a ceiling. It's for single molecules, with no oligomer counted.", "ωB97M-V": -35.4, "PBE0-D3(BJ)": -35.1, "r²SCAN-D4": -36.8, "ωB97M(2)": -35.6, "CCSD(T)": -35.6}, {"member": "WO2I2", "note": "In ωB97M-V at 300 °C the fastest is WO2I2 → WO2I + I, which has only a ceiling. It's for single molecules, with no oligomer counted. Its own record has doubts.", "ωB97M-V": -11.0, "PBE0-D3(BJ)": -12.8, "r²SCAN-D4": -13.2, "ωB97M(2)": -13.4, "CCSD(T)": -12.8}], "agreement": {"margin": 0.5, "all methods": {"on_each_member's_sign": {"agree": 4, "disagree": 0}, "on_each_pair's_order": {"agree": 6, "disagree": 0}}, "PBE0-D3(BJ) against ωB97M-V": {"on_each_member's_sign": {"agree": 4, "disagree": 0}, "on_each_pair's_order": {"agree": 6, "disagree": 0}, "mean_difference": -0.9, "mean_absolute_difference_as_percent_of_the_mean_size": 4.8, "mean_absolute_difference_in_changes_between_members_as_percent_of_their_mean_size": 9.1}, "r²SCAN-D4 against ωB97M-V": {"on_each_member's_sign": {"agree": 4, "disagree": 0}, "on_each_pair's_order": {"agree": 6, "disagree": 0}, "mean_difference": -1.88, "mean_absolute_difference_as_percent_of_the_mean_size": 8.6, "mean_absolute_difference_in_changes_between_members_as_percent_of_their_mean_size": 4.7}, "ωB97M(2) against ωB97M-V": {"on_each_member's_sign": {"agree": 4, "disagree": 0}, "on_each_pair's_order": {"agree": 6, "disagree": 0}, "mean_difference": -1.33, "mean_absolute_difference_as_percent_of_the_mean_size": 6.1, "mean_absolute_difference_in_changes_between_members_as_percent_of_their_mean_size": 9.7}, "CCSD(T) against ωB97M-V": {"on_each_member's_sign": {"agree": 4, "disagree": 0}, "on_each_pair's_order": {"agree": 6, "disagree": 0}, "mean_difference": -0.825, "mean_absolute_difference_as_percent_of_the_mean_size": 3.8, "mean_absolute_difference_in_changes_between_members_as_percent_of_their_mean_size": 8.2}}}]}